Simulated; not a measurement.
{"formula": "Mg3ZnO4", "space_group": "Cm", "property": "surface energy and band edges", "of": {"face": "(1 0 0)", "terminations": ["MgZn, with 2 O at 0.58 Å beneath it as cut", "2 O, with 2 Mg at 0.55 Å beneath it as cut"]}, "method": {"name": "r²SCAN on a slab", "program": "dft"}, "notes": ["The cut breaks 5.4 Mg–O (1.97 Å) and 5.4 Zn–O (2.00 Å) bonds per nm², for the two new faces together.", "The slab's two sides differ, so its energy and stress are their means, and any pair of numbers is in the order of the terminations.", "The slab is bare and stoichiometric. A learned potential (PET-OMat) chose its cut.", "The remaining notes are on the crystal's structure and ground state.", "The gap in r²SCAN is typically 20 to 30% too narrow, by our tests."], "caution": "Some of these results are doubtful; see the notes after them.", "structure": {"cell": {"a": 11.656, "b": 3.274, "c": 5.655, "beta": 119}, "sites": [["Mg", "2a", 0, 0, 0], ["Mg", "2a", 0.2488, 0, 0.915], ["Mg", "2a", 0.498, 0, 0.5028], ["Zn", "2a", 0.7461, 0, 0.4172], ["O", "2a", 0.0554, 0, 0.723], ["O", "2a", 0.3032, 0, 0.3046], ["O", "2a", 0.5503, 0, 0.2197], ["O", "2a", 0.8053, 0, 0.8086]], "relaxed_in": "r²SCAN", "starting_structure": "an ordered model of a disordered alloy, made by putting other elements into a structure from the Materials Project or the Crystallography Open Database and relaxing it with the learned potential PET-OMat", "slab": {"atoms": 32, "thickness_A": 20.4, "surface_cell": {"a": 3.27, "b": 5.65, "gamma": 90.0}}}, "values": {"mean_surface_energy_J_per_m2": null, "ionisation_energy_eV": null, "electron_affinity_eV": null}, "ground_state": {"method": "r²SCAN", "program": "dft", "energy_above_hull_meV_per_atom": 82, "magnetic_order": "none"}, "notes_on_the_results": {"notes": ["As cut, the slab has an electric field inside, from a polar cut or from charge that passes between its sides, and it wasn't relaxed. Another termination of this face needn't have one. Such a field tilts a slab's levels, and makes its energy depend on its thickness. So its figures are unreliable, and none is given as a value.", "The remaining notes are on the crystal's structure and ground state.", "Another structure of this formula, one from the Materials Project in space group Pm-3m, lies 60 meV per atom below the crystal."], "on_the_method": {"known_error": "None applies, since it gives no value."}}, "run_times": {"this_property": ["The learned potential PET-OMat, first guess at the structure, which DFT may not use (8 atoms): 8 s on 4 vCPUs (Intel Xeon).", "The learned potential PET-OMat, screening and relaxations of candidate slabs, 5 runs (at most 128 atoms): from 26 s (1 face) to 4.2 min (14 faces) on 16 vCPUs (AMD EPYC), summing to 7.1 min.", "r²SCAN single point, 16 runs: from 14 s (32 atoms, 16 k-points, cell with vacuum) to 2.4 min (40 atoms, 153 k-points, cell with vacuum) on 16 vCPUs (AMD EPYC), summing to 9.2 min.", "r²SCAN single point, 8 runs: from 8 s (8 atoms, 144 k-points) to 34 s (32 atoms, 14 k-points, cell with vacuum) on 4 vCPUs (AMD EPYC), summing to 1.9 min.", "r²SCAN relaxation in a fixed cell, 6 runs (cell with vacuum): from 13 s (32 atoms, 10 k-points, 4 steps) to 45 s (48 atoms, 9 k-points, 5 steps) on 16 vCPUs, summing to 2.8 min.", "r²SCAN single point with band energies, 3 runs (cell with vacuum): from 32 s (48 atoms, 14 k-points, bands at 23 k-points) to 90 s (88 atoms, 8 k-points, bands at 22 k-points) on 16 vCPUs (AMD EPYC), summing to 2.8 min.", "r²SCAN single point with band energies, 2 runs (8 atoms, bands at 1 k-point): 6 s (48 k-points) and 6 s (80 k-points) on 4 vCPUs (AMD EPYC).", "HSE06 single point (8 atoms, 48 k-points): 7 s on 16 vCPUs (AMD EPYC).", "HSE06 single point, 3 runs (cell with vacuum): from 3.0 min (32 atoms, 4 k-points) to 7.5 min (56 atoms, 6 k-points) on 16 vCPUs (AMD EPYC), summing to 14 min.", "Together these used 9.7 vCPU-hours.", "These runs were for 6 cuts of its faces together."]}}